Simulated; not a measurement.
{"formula": "Ti3GaC2", "space_group": "P6_3/mmc", "property": "vacancy", "of": {"defect": "C vacancy", "charge": 0}, "method": {"name": "r²SCAN supercell, relaxed in a fixed cell", "program": "dft", "known_error": "In 25 pure metals the vacancy's energy was 0.3 eV from the measured one on average and up to 1.1 eV off; no alloy or metallic compound was checked, and of magnetic compounds only two oxides, whose O vacancies were 0.3 and 0.9 eV too high."}, "notes": ["It is in a supercell of 108 atoms that repeats every 9.2 Å.", "In the compound the chemical potential of C is at most its element's, and wherever it is lower, the vacancy costs less by as much."], "structure": {"cell": {"a": 3.078, "c": 18.247}, "sites": [["Ti", "2a", 0, 0, 0], ["Ti", "4f", "1/3", "2/3", 0.1296], ["Ga", "2b", 0, 0, 0.25], ["C", "4f", "1/3", "2/3", 0.5709]], "relaxed_in": "r²SCAN", "starting_structure": "a calculated one from the Materials Cloud three-dimensional crystals database, as copied in the data set Massive Atomic Diversity"}, "values": {"formation_energy_with_its_atom_put_in_its_element_eV": 2.81, "the_same_with_no_atom_moved_eV": 3.09, "element_as": "graphite (space group P6_3/mmc)", "change_of_net_moment_muB": 0.0}, "ground_state": {"method": "r²SCAN", "program": "dft", "energy_above_hull_meV_per_atom": 0, "magnetic_order": "none"}, "notes_on_the_results": {"notes": ["Relaxing moves the nearest atoms: 6 Ti by 0.07 Å outwards on average.", "A learned potential (PET-OMat) gave DFT its first guess, and found no other low minimum by pushing the atoms around this vacancy."]}, "run_times": {"this_property": ["The learned potential PET-OMat, relaxations of a supercell with a vacancy (107 atoms, 1 defect position): 39 s on 16 vCPUs (AMD EPYC).", "r²SCAN relaxation in a fixed cell, 2 runs (18 k-points, 4 steps): 4.8 min (108 atoms) and 6.8 min (107 atoms) on 16 vCPUs (AMD EPYC).", "r²SCAN single point, 5 runs: from 13 s (12 atoms, 1,764 k-points) to 9.4 min (107 atoms, 196 k-points) on 16 vCPUs, summing to 21 min.", "r²SCAN single point (12 atoms, 162 k-points): 6 s on 4 vCPUs (Intel Xeon).", "Together these used 9.0 vCPU-hours.", "Its runs, timed or not, include those on the perfect crystal, but not any shared ones behind its element's energy."]}}